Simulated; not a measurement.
{"formula": "Mg2SiO4", "space_group": "Pnma", "property": "the band gap in LAK, TASK, mTASK or HLE17, semilocal stand-ins for a hybrid", "method": {"name": "a meta-GGA made for gaps, starting from the crystal as relaxed in r²SCAN", "program": "VASP 6.6.1", "settings": {"functional": "TASK"}, "run_in": "TASK", "in_general": "Each meta-GGA is self-consistent on the ground state's structure and magnetic order, without spin–orbit coupling. In our tests against measured gaps, mean errors for s–p semiconductors and wide-gap insulators were: TASK +0.1 and −0.5 eV, mTASK +0.4 and +0.5, LAK −0.2 and −2.4, HLE17 −0.3 and −1.7, and r²SCAN −0.6 and −2.5. All were low for oxides with empty d shells, and TASK averaged −0.7 in oxides and fluorides. VASP gives the levels, and our own scripts find the band edges. Any check in GPAW calls Libxc through a wrapper of our own for LAK and HLE17, and makes some of its PAW files afresh."}, "structure": {"cell": {"a": 10.183, "b": 5.974, "c": 4.752}, "sites": [["Mg", "4a", 0, 0, 0], ["Mg", "4c", 0.2233, 0.25, 0.4911], ["Si", "4c", 0.4062, 0.25, 0.9259], ["O", "4c", 0.0535, 0.25, 0.722], ["O", "4c", 0.4084, 0.25, 0.266], ["O", "8d", 0.163, 0.5326, 0.2765]], "relaxed_in": "r²SCAN", "starting_structure": "a measured one from the Crystallography Open Database"}, "values": {"band_gap_in_TASK_in_eV": 7.42, "excess_of_the_least_direct_gap_over_the_band_gap_in_TASK_in_eV": 0}, "notes_on_the_results": {"notes": ["Band gap in TASK, by VASP, on the structure that r²SCAN gave: 7.42 eV, direct, at Γ.", "Band gap in r²SCAN itself, by our DFT code in the ground state: 5.66 eV, direct, at Γ."]}, "run_times": {"this_calculation": ["VASP, TASK ground state and band-edge search (28 atoms, 36 k-points): 9.6 min on 16 vCPUs (AMD EPYC)."]}}